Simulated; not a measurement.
{"formula": "FeCoAlSi", "space_group": "Pmmm", "property": "magnetocrystalline anisotropy and orbital moments", "method": {"name": "r²SCAN with spin–orbit coupling, in the projected form, by second variation, summed by tetrahedra", "program": "dft", "known_error": "On 20 ferromagnetic metals in our tests, given their measured structures and orders, it had the measured easy direction for 16 and the anisotropy constant within a factor of two for 10, but another order can reverse its sign. r²SCAN has no unique form for spins that can tilt. On 60 random magnets with small cells, in the DFT code but with smearing, older PAW data and coarser k-meshes, the spin–orbit part in its multicollinear form, which we trust less, differed from the projected form's by a median of 21%, and had the other sign for 6. In the projected form, second variation came within 10% of self-consistent runs for 56 of the 58 of those that had both."}, "notes": ["The anisotropy is for 0 K, and includes the dipolar energy. We haven't tested the orbital moments against measurements.", "The remaining notes are on the crystal's structure and ground state.", "r²SCAN puts the magnetic metals Cr, Fe and Co too low in energy beside many of their compounds, so one that has been made can seem unstable, most of all where that element is among its competing phases."], "caution": "The crystal's structure or ground state is in some doubt; see the notes after the results.", "structure": {"cell": {"a": 2.809, "b": 3.881, "c": 3.913}, "sites": [["Fe", "1a", 0, 0, 0], ["Co", "1g", 0, 0.5, 0.5], ["Al", "1d", 0.5, 0, 0.5], ["Si", "1f", 0.5, 0.5, 0]], "relaxed_in": "r²SCAN", "starting_structure": "a calculated one from the Alexandria database"}, "values": {"anisotropy_constant_MJ_per_m3": 0.016, "anisotropy_energy_meV_per_magnetic_atom": 0.0044, "easy_axis": "a", "hard_axis": "b", "direction_is_clear_of_the_k_point_error": true, "orbital_moments_μB": {"spins along a": {"Fe": 0.006, "Co": 0.009}, "spins along c": {"Fe": 0.007, "Co": 0.017}}}, "ground_state": {"method": "r²SCAN", "program": "dft", "energy_above_hull_meV_per_atom": 22, "magnetic_order": "ferromagnetic", "kind_of_order_is_decided_in_this_method": false}, "notes_on_the_results": {"notes": ["Spin–orbit coupling is added to the collinear state by second variation. In r²SCAN the spin moments within atomic spheres are Fe −0.21, Co 0.43 μB.", "The easiest direction is a. Spins along c cost 0.0044 meV per magnetic atom more, and along b, the hardest, 0.0128. The barrier between the first two is K = 0.0164 MJ/m³, to within about 0.0030 from the k-points and how they are summed.", "In meV per magnetic atom, the energy along c less that along a is made of +0.0032 from spin–orbit coupling in second variation with smearing, −0.0004 from removing the smearing and +0.0016 from the dipolar fields between the atoms (without a sample's shape). Half the change in each element's spin–orbit energy is Fe +0.0010, Co +0.0024, Al −0.0001, Si −0.0001. That splits what two elements cause together equally between them, and would add up to the first part if second order were exact.", "Orbital moments are means over a site's atoms, projected on orthogonalised (Löwdin) atomic orbitals, in second variation, and positive where parallel to the atom's spin.", "The dipolar part is summed over the spin density of the run without spin–orbit coupling. It leaves out each atom's field on itself, taking an atom to be all the points that lie nearest to it. With touching spheres as the atoms, it would be +0.0013 meV per magnetic atom, in place of +0.0016.", "In its projected form, r²SCAN sees the spin density only along the direction that is being tested, so a tilt of the spins away from that direction has no exchange field.", "The finest k-mesh has 8,192 points. The directions' energies are summed on it by tetrahedra, which have no smearing but converge more slowly with the k-mesh. The density, the spin and orbital moments and the elements' shares have a Gaussian smearing of 0.1 eV. The PAW data and the cutoff, of 561 eV, are the defaults of the DFT code.", "The remaining notes are on the crystal's structure and ground state.", "The magnetic order is undecided, since the lowest states are too close to rank with confidence. DFT often gives a metal weak moments that the real one lacks, so this one's may not be real."]}, "run_times": {"this_property": ["r²SCAN single point (4 atoms, 1,024 k-points, spin-polarised): 15 s on 4 vCPUs (Intel Xeon).", "NumPy and SciPy, dipolar sum over the spin density: 2 s on 4 vCPUs (Intel Xeon).", "r²SCAN single point with force-theorem magnetic anisotropy, continued from the converged state (4 atoms, 1,024 k-points, 8,192-point k-mesh for the non-self-consistent bands, spin-polarised): 87 s on 4 vCPUs (Intel Xeon).", "Together these used 6.9 vCPU-minutes."]}}